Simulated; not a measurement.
{"material": "amorphous SiO₂/largely crystalline HfO₂ with an oxide layer of 75% Ti and 25% Pr", "family": "dipole layers between amorphous silica and largely crystalline hafnia", "design": {"dopant": "Ti", "codopant": "Pr", "share": 25}, "added_cations_1e14_per_cm2": {"Pr": 1.81, "Ti": 5.44}, "method": "Learned potentials made this structure. NEP89 quenched the two films, and PET-MAD relaxed them, and then, with every mass set to 25 u, melted the middle of the stack at 5000 K, held it at 3200 K for 4.5 ps, cooled it to 1400 K in 9 ps and then to 100 K, and relaxed it. r²SCAN in our DFT code at 500 eV (PAW, Γ point, dipole correction) then relaxed it for up to 12 steps, towards 0.12 eV/Å. Atoms tagged 0 stayed where the potentials put them, and those tagged 2 moved as one body. The undoped stacks' and crystalline oxides' values were calculated beforehand in our DFT code, with the same PAW files. A threshold shift is the vacuum step of a blank, which is the same stack with a layer of HfO₂, less this stack's. The learned potential is poor for open 4f shells, so it melted La in place of Pr, and only the DFT relaxation tells the two apart. There Pr is trivalent, with its 4f electrons held in the core, so their levels are left out of the gap.", "check_against_measurements": "This method missed its check: for six elements, differences between mean shifts were 0.32 V off, where 0.25 was allowed and predicting no change gives 0.44. That supports a large change's direction, and not its size. The other quantities are unchecked. No measured shift was compared for Pr. Measured with Ti alone, in other stacks: about +0.25 V for 1 nm of its oxide (Maeng et al., Applied Physics Letters 96, 082905, 2010).", "limits": "There is no silicon channel, gate metal or fixed charge, and the layer was put at the interface by hand. The potentials have no explicit long-range electrostatics. PET-MAD's energies favour large dipoles more than r²SCAN's do, so it probably exaggerates differences between layers. The slab's free faces can set its gap. The melt's height is fixed by an assumed volume for each oxide, which the added thickness mostly repeats.", "note": "This is one small glass. Its step scatters from glass to glass by 0.6 to 1.2 V, depending on the layer, so only the mean of many is a prediction. A state's shares are as our DFT code divides it among the atoms, and another division would give other shares.", "caution": "Some of these results are doubtful; see the notes after them.", "zero_of_the_shifts": "The blank only adds HfO₂ to HfO₂, which should shift nothing, yet its vacuum step lies 0.26 ± 0.05 V from that of the stack with no layer, for an unknown cause. So the zero of these shifts is unsure by about that much, and those from the blank were mostly more negative than the measured ones. This layer's mean shift is negative from the blank and positive from the stack with no layer, so the calculation doesn't show which way it moves a threshold.", "threshold_shift_of_all_cells_V": {"mean": -0.144, "standard_error": 0.068, "cells": 127, "mean_from_the_stack_with_no_layer": 0.122}, "r2SCAN": {"vacuum_step_hafnia_less_silica_eV": -0.631, "slab_gap_eV": 3.051, "highest_filled_state_shares": {"Si": 0.0, "O": 0.95, "Hf": 0.05, "Ti": 0.0, "Pr": 0.0}, "lowest_empty_state_shares": {"Si": 0.01, "O": 0.23, "Hf": 0.04, "Ti": 0.73, "Pr": 0.0}, "threshold_shift_V": -1.063, "largest_force_left_eV_per_angstrom": 0.1, "dopants": {"Pr": {"effective_coordination_number": 5.33, "oxygen_bond_angstrom": 2.437, "share_of_its_oxygens_on_Si": 0.6, "share_of_its_oxygens_on_Hf": 0.3}, "Ti": {"effective_coordination_number": 4.75, "oxygen_bond_angstrom": 1.897, "share_of_its_oxygens_on_Si": 0.28, "share_of_its_oxygens_on_Hf": 0.72}}, "Si_O_Si_bridges": 40, "oxygens_on_one_Si": 16, "O_O_bonds": 0}, "structure_from_the_learned_potentials": {"cell_angstrom": [10.5, 10.5, 29.0], "elements": "Si O O O O O Si O O O O O Si Si O Si O O O Si O O O Si O Si Si Si O O Si Si O Si Si Si O O O Si Si O Si O O Si O O O O O Si O Si O O O O Si O Si O Si O O O O O O O O O O O O O O O Hf Hf O O O O O Hf Hf Hf Hf O O O O O O O Hf O Hf Hf O Hf O Hf Hf O O O O O Hf O O O O O O Hf O O O Hf O O Hf Hf O Hf O O Hf O Hf Hf O Hf O O O O O O Hf Hf O O O O O O Ti Pr O O O O Ti Ti O Ti O Ti O Pr O Ti O", "tags": "11011111001111111000010010000111011000100000100000101010101000101110011111122212122121211121221121222221222111211212211212111112221221221112221111111111111111111111111", "positions_angstrom": [[0.546, 1.725, 11.517], [4.983, 6.39, 17.788], [5.498, 1.942, 7.726], [5.622, 8.065, 11.862], [8.847, 4.591, 13.396], [3.701, 7.308, 10.238], [2.457, 6.602, 9.4], [1.145, 10.352, 17.733], [8.62, 5.064, 6.626], [3.021, 6.167, 7.932], [6.526, 0.671, 17.846], [9.997, 1.028, 12.53], [4.856, 8.468, 10.481], [7.504, 3.953, 12.745], [9.998, 5.395, 10.852], [7.229, 8.142, 12.397], [7.519, 4.573, 11.227], [2.45, 4.68, 5.723], [6.457, 4.384, 7.955], [3.416, 8.642, 6.187], [3.221, 0.674, 7.366], [8.27, 5.944, 9.106], [1.993, 8.897, 6.983], [6.089, 3.212, 6.904], [7.668, 9.718, 12.543], [8.752, 9.887, 7.248], [2.376, 6.126, 6.417], [6.188, 8.374, 7.738], [5.011, 3.895, 5.9], [3.87, 1.666, 9.868], [0.86, 4.886, 11.497], [3.501, 0.758, 11.183], [9.232, 0.253, 5.949], [8.445, 5.798, 10.69], [0.897, 8.793, 14.787], [0.744, 7.982, 7.51], [3.233, 3.182, 7.719], [9.786, 8.64, 7.421], [1.171, 7.553, 9.055], [7.53, 5.58, 7.742], [8.826, 3.444, 6.527], [0.48, 1.343, 7.566], [0.002, 1.269, 6.006], [3.533, 9.895, 5.157], [2.053, 5.453, 10.497], [3.462, 3.5, 6.119], [7.404, 2.807, 6.056], [4.726, 8.61, 7.12], [8.807, 0.345, 8.567], [3.287, 2.171, 5.212], [7.331, 7.4, 13.796], [3.953, 1.818, 8.268], [3.128, 1.835, 14.83], [2.821, 0.724, 5.76], [1.904, 0.852, 11.419], [9.991, 2.781, 5.6], [4.26, 1.111, 12.56], [9.069, 2.975, 8.069], [5.602, 5.165, 14.776], [6.768, 6.92, 7.32], [9.789, 1.638, 8.626], [0.836, 6.633, 6.579], [4.19, 0.708, 14.178], [7.237, 9.408, 7.074], [3.94, 9.759, 10.731], [10.332, 1.822, 10.086], [0.926, 3.286, 11.806], [3.229, 7.18, 5.506], [1.272, 0.677, 5.246], [8.09, 7.256, 11.327], [7.552, 2.319, 12.834], [5.977, 8.565, 9.334], [3.734, 5.604, 20.095], [1.084, 4.787, 19.484], [9.123, 5.889, 20.06], [10.131, 5.394, 23.794], [2.074, 5.4, 23.833], [7.642, 3.652, 22.025], [4.519, 4.657, 18.494], [0.926, 0.144, 23.414], [0.99, 1.596, 19.636], [10.168, 3.643, 21.837], [2.075, 8.893, 23.833], [7.017, 8.828, 16.126], [4.875, 5.406, 23.775], [2.599, 1.289, 18.361], [3.506, 8.898, 22.299], [10.314, 3.145, 19.795], [8.229, 7.313, 15.579], [4.023, 2.576, 17.492], [4.877, 1.905, 23.777], [8.736, 8.954, 20.298], [10.168, 7.146, 21.837], [4.917, 7.15, 21.817], [3.778, 1.524, 19.995], [7.602, 2.97, 15.975], [8.759, 5.401, 22.321], [5.566, 1.08, 14.981], [8.758, 1.902, 22.321], [0.926, 7.146, 23.416], [7.644, 7.153, 22.026], [6.167, 0.154, 23.409], [4.876, 8.903, 23.773], [0.056, 1.245, 16.046], [0.927, 3.645, 23.416], [2.388, 0.146, 22.015], [4.916, 3.649, 21.82], [4.829, 3.948, 15.578], [6.083, 8.658, 19.063], [6.906, 5.598, 15.64], [6.168, 3.652, 23.408], [9.736, 5.33, 15.832], [6.349, 3.777, 18.106], [7.316, 5.403, 23.838], [3.909, 8.922, 20.288], [2.39, 3.649, 22.018], [10.131, 8.902, 23.793], [9.991, 10.394, 19.393], [1.953, 8.208, 15.929], [2.078, 1.895, 23.833], [3.934, 10.34, 17.94], [6.168, 7.153, 23.406], [6.313, 6.237, 19.866], [9.696, 3.826, 17.986], [5.063, 10.406, 19.607], [7.77, 7.446, 19.285], [3.932, 9.626, 14.383], [3.507, 1.898, 22.301], [7.318, 1.905, 23.843], [7.64, 0.155, 22.027], [7.955, 4.508, 17.144], [7.316, 8.905, 23.839], [3.506, 5.401, 22.301], [5.913, 2.212, 16.59], [2.387, 7.148, 22.014], [8.758, 8.904, 22.32], [0.764, 8.662, 19.611], [8.948, 1.748, 20.2], [0.514, 6.798, 17.913], [4.915, 0.152, 21.82], [10.136, 1.895, 23.79], [10.166, 0.142, 21.834], [0.478, 6.647, 19.997], [0.842, 4.93, 17.278], [9.337, 0.993, 17.636], [1.691, 4.546, 15.317], [1.107, 5.492, 12.974], [1.419, 8.35, 13.335], [0.869, 10.393, 14.935], [4.563, 6.404, 14.622], [1.568, 8.438, 17.81], [4.584, 8.367, 16.381], [8.131, 6.563, 17.541], [3.092, 7.821, 18.297], [6.111, 4.525, 13.373], [2.835, 4.746, 17.431], [7.928, 10.295, 16.938], [8.379, 0.755, 13.323], [9.932, 8.172, 15.125], [10.435, 4.466, 14.328], [10.353, 2.753, 14.75], [2.971, 3.334, 15.905], [1.489, 2.494, 16.988], [3.083, 7.103, 13.001], [8.849, 9.132, 17.955], [4.756, 7.226, 19.711], [8.644, 0.464, 15.163]]}, "structure_after_r2SCAN": {"cell_angstrom": [10.5, 10.5, 29.0], "elements": "Si O O O O O Si O O O O O Si Si O Si O O O Si O O O Si O Si Si Si O O Si Si O Si Si Si O O O Si Si O Si O O Si O O O O O Si O Si O O O O Si O Si O Si O O O O O O O O O O O O O O O Hf Hf O O O O O Hf Hf Hf Hf O O O O O O O Hf O Hf Hf O Hf O Hf Hf O O O O O Hf O O O O O O Hf O O O Hf O O Hf Hf O Hf O O Hf O Hf Hf O Hf O O O O O O Hf Hf O O O O O O Ti Pr O O O O Ti Ti O Ti O Ti O Pr O Ti O", "tags": "11011111001111111000010010000111011000100000100000101010101000101110011111122212122121211121221121222221222111211212211212111112221221221112221111111111111111111111111", "positions_angstrom": [[0.544, 1.814, 11.526], [5.29, 6.427, 17.796], [5.498, 1.942, 7.726], [5.578, 8.133, 11.853], [8.943, 4.645, 13.35], [3.678, 7.303, 10.252], [2.451, 6.595, 9.393], [1.456, 10.368, 17.537], [8.62, 5.064, 6.626], [3.021, 6.167, 7.932], [6.85, 0.661, 17.746], [10.011, 1.048, 12.502], [4.805, 8.487, 10.457], [7.613, 4.003, 12.678], [10.064, 5.612, 10.872], [7.204, 8.201, 12.361], [7.649, 4.59, 11.152], [2.45, 4.68, 5.723], [6.457, 4.384, 7.955], [3.416, 8.642, 6.187], [3.221, 0.674, 7.366], [8.318, 5.976, 9.067], [1.993, 8.897, 6.983], [6.089, 3.212, 6.904], [7.654, 9.769, 12.506], [8.752, 9.887, 7.248], [2.376, 6.126, 6.417], [6.188, 8.374, 7.738], [5.011, 3.895, 5.9], [3.905, 1.668, 9.86], [0.91, 5.003, 11.476], [3.519, 0.782, 11.178], [9.232, 0.253, 5.949], [8.497, 5.883, 10.655], [0.92, 8.843, 14.46], [0.744, 7.982, 7.51], [3.233, 3.182, 7.719], [9.786, 8.64, 7.421], [1.176, 7.561, 9.051], [7.53, 5.58, 7.742], [8.826, 3.444, 6.527], [0.48, 1.343, 7.566], [0.002, 1.269, 6.006], [3.533, 9.895, 5.157], [2.055, 5.359, 10.364], [3.462, 3.5, 6.119], [7.404, 2.807, 6.056], [4.726, 8.61, 7.12], [8.807, 0.345, 8.567], [3.287, 2.171, 5.212], [7.285, 7.439, 13.75], [3.953, 1.818, 8.268], [3.312, 1.714, 14.812], [2.821, 0.724, 5.76], [1.954, 1.028, 11.473], [9.991, 2.781, 5.6], [4.382, 1.06, 12.509], [9.069, 2.975, 8.069], [5.752, 5.175, 14.702], [6.768, 6.92, 7.32], [9.789, 1.638, 8.626], [0.836, 6.633, 6.579], [4.375, 0.638, 14.116], [7.237, 9.408, 7.074], [3.86, 9.761, 10.702], [10.374, 1.858, 10.069], [0.796, 3.401, 11.857], [3.229, 7.18, 5.506], [1.272, 0.677, 5.246], [8.034, 7.322, 11.266], [7.625, 2.374, 12.796], [5.944, 8.584, 9.328], [4.146, 5.586, 19.999], [1.498, 4.739, 19.263], [9.61, 5.914, 19.922], [10.597, 5.361, 23.67], [2.54, 5.367, 23.709], [8.108, 3.619, 21.901], [4.674, 4.66, 18.323], [1.392, 0.112, 23.29], [1.36, 1.574, 19.503], [10.635, 3.611, 21.713], [2.542, 8.861, 23.71], [7.278, 8.775, 16.11], [5.342, 5.373, 23.651], [2.945, 1.244, 18.23], [3.973, 8.866, 22.175], [10.704, 3.149, 19.662], [8.395, 7.24, 15.413], [4.245, 2.611, 17.395], [5.344, 1.872, 23.653], [9.14, 9.0, 20.175], [10.634, 7.113, 21.713], [5.383, 7.118, 21.693], [4.142, 1.45, 19.862], [7.802, 2.934, 15.9], [9.225, 5.369, 22.197], [5.775, 0.992, 14.885], [9.225, 1.869, 22.197], [1.393, 7.114, 23.292], [8.11, 7.121, 21.902], [6.633, 0.121, 23.285], [5.342, 8.87, 23.649], [0.291, 1.282, 15.969], [1.394, 3.613, 23.292], [2.854, 0.113, 21.892], [5.382, 3.616, 21.697], [5.039, 3.875, 15.423], [6.549, 8.625, 18.972], [7.09, 5.533, 15.553], [6.635, 3.62, 23.284], [9.968, 5.34, 15.696], [6.52, 3.794, 17.974], [7.782, 5.371, 23.714], [4.322, 8.82, 20.113], [2.857, 3.616, 21.895], [10.598, 8.869, 23.669], [10.373, 10.4, 19.268], [1.988, 8.105, 15.511], [2.544, 1.862, 23.709], [4.332, 10.344, 17.773], [6.635, 7.121, 23.282], [6.884, 6.218, 19.799], [9.928, 3.833, 17.894], [5.427, 10.345, 19.48], [8.299, 7.458, 19.132], [4.129, 9.536, 14.27], [3.974, 1.866, 22.178], [7.785, 1.872, 23.719], [8.107, 0.122, 21.903], [8.161, 4.478, 17.067], [7.782, 8.872, 23.715], [3.973, 5.368, 22.177], [6.135, 2.163, 16.498], [2.854, 7.116, 21.89], [9.225, 8.872, 22.196], [1.104, 8.634, 19.404], [9.362, 1.737, 20.086], [0.75, 6.742, 17.774], [5.381, 0.119, 21.696], [10.602, 1.863, 23.666], [10.633, 0.109, 21.71], [0.985, 6.651, 19.85], [1.07, 4.892, 17.094], [9.611, 0.979, 17.556], [1.876, 4.437, 15.126], [1.27, 5.615, 12.918], [1.431, 8.577, 12.971], [0.961, 10.411, 14.808], [4.718, 6.421, 14.692], [1.674, 8.424, 17.444], [4.908, 8.359, 16.334], [8.398, 6.531, 17.381], [3.215, 7.924, 17.88], [6.216, 4.618, 13.252], [3.103, 4.844, 17.143], [8.229, 10.242, 16.854], [8.404, 0.786, 13.308], [9.965, 8.209, 14.794], [10.6, 4.458, 14.18], [10.47, 2.764, 14.679], [3.185, 3.321, 15.76], [1.73, 2.532, 16.914], [3.267, 7.427, 13.145], [9.281, 9.077, 17.792], [5.369, 7.143, 19.658], [8.796, 0.472, 15.108]]}, "notes_on_the_results": {"known_limit": "Where our DFT code holds a lanthanide's 4f shell in the core, it uses pslibrary's PAW files with an added f projector. That projector was set by agreement with VASP, so a repeat in VASP isn't wholly independent. "}, "run_times": ["melt and quench of 2 cells with the learned potential PET-MAD, 64 runs (167 atoms): 2,218 to 6,392 s each on 4 vCPUs (AMD EPYC, Intel Xeon).", "r²SCAN relaxation in our DFT code, 128 runs (167 atoms): 130 to 1,013 s each on 16 vCPUs (AMD EPYC, Intel Xeon).", "HSE06 single point in our DFT code, 4 runs (167 atoms): 500 to 757 s each on 16 vCPUs (AMD EPYC)."]}